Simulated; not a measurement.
{"formula": "CoTiO3", "space_group": "R-3", "property": "the electronic and static permittivities, Born charges and optical vibrations at Γ", "method": {"name": "the dielectric response, starting from the crystal as relaxed in RPBE", "program": "our DFT code", "run_in": "RPBE", "as_run": ["Our DFT code calculated the response to a field and the vibrations at Γ by perturbation theory in RPBE, for the relaxed crystal, in its magnetic order."], "by_quantity": ["birefringence: RPBE, of the electrons alone, at long wavelengths; in size", "refractive index: RPBE, of the electrons alone, at long wavelengths"], "in_general": "Perturbation theory gives the electronic permittivity and, except in most magnets, the Born charges. Where it can't take the ground state's functional, another stands in. Harmonic vibrations give the ions' part. Against measurements, r²SCAN's electronic permittivity was typically 5% off (HSE06's 2%), at worst 31% high or 66% low, and the top frequency 3%. Across 120 crystals, r²SCAN's static permittivity was typically 4% off below 20, and 21% above. Our DFT code gives the electrons' response and force constants. A repeat uses VASP. Our own scripts take slopes where runs give only forces or Berry phases, impose symmetry and sum rules, find the modes, and apply Gonze and Lee's formulas.", "caveats": ["In our tests r²SCAN's ε∞ was 7% above measurement in GaAs, but 29% in Cu₂O, whose band edge has d states."]}, "notes": ["Our DFT code calculated the response to a field and the vibrations at Γ by perturbation theory in RPBE, for the relaxed crystal, in its magnetic order."], "caution": "Some of these results are doubtful; see the notes after them.", "structure": {"cell": {"a": 5.117, "c": 14.163}, "sites": [["Co", "6c", 0, 0, 0.1461], ["Ti", "6c", 0, 0, 0.3557], ["O", "18f", 0.0167, 0.3674, 0.9206]], "relaxed_in": "RPBE", "starting_structure": "a measured one from the Crystallography Open Database"}, "values": {"electronic_permittivity": 11.17, "static_permittivity": 31.4, "refractive_index": 3.342, "birefringence": 0.767, "lowest_optical_vibration_at_Γ_in_cm⁻¹": 138, "highest_vibration_at_Γ_without_the_longitudinal_shift_in_cm⁻¹": 626, "highest_vibration_at_Γ_with_the_longitudinal_shift_in_cm⁻¹": 663}, "notes_on_the_results": {"notes": ["Electronic permittivity ε∞, with the ions held: 12.80 in the plane of a and b and 7.90 along c, with a mean of 11.17. Well below the gap and above the vibrations, the mean gives a refractive index of 3.342, and the birefringence is 0.767, with the lower index for a field along c. In RPBE, whose gaps are usually too narrow, the least direct gap is only 0.46 eV, so the index and the figures that follow from it may be too large. In our tests r²SCAN's ε∞ was 7% above measurement in GaAs, but 29% in Cu₂O, whose band edge has d states.", "Born charges in e, as means over directions: Co +2.35 (principal values +2.17, +2.17 and +2.73), Ti +5.26 (principal values +3.97, +5.90 and +5.90), O −2.54 (principal values −3.60, −2.60 and −1.42).", "Static permittivity, with the ions free and the cell held: 35.2 in the plane of a and b and 23.8 along c, with a mean of 31.4. Of the 20.2 that the ions add to the mean, 8.73 comes from the vibration at 255 cm⁻¹ (kinetic energy 72% O and 19% Co), 3.83 from that at 210 cm⁻¹ (52% Co and 46% O) and 2.29 from that at 459 cm⁻¹ (87% O and 13% Ti). The lowest vibration that adds 0.1 or more is at 202 cm⁻¹ (42% Co, 41% Ti and 17% O), and adds 1.80. The polar vibrations' mean frequency, weighted by what each adds and taken over inverse squares, is 260 cm⁻¹.", "Optical vibrations at Γ, without the longitudinal shift, run from 138 to 626 cm⁻¹, and number 27. The lowest one's kinetic energy is 92% Co, and the highest one's 98% O. With the field that a long polar wave brings, the highest frequency in any direction is 663 cm⁻¹, and that vibration's kinetic energy is 83% O and 16% Ti."], "on_the_method": {"caveats": ["In RPBE, whose gaps are usually too narrow, the least direct gap is only 0.46 eV, so the index and the figures that follow from it may be too large."]}}, "run_times": {"this_calculation": ["Our DFT code, RPBE DFPT Γ-point phonons, permittivity and Born charges with their ground state (20 atoms, 242 k-points, 968-point k-mesh for the field's response in a reduced basis, spin-polarised): 1.7 h on 32 vCPUs (AMD EPYC)."]}}